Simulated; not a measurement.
{"property": "formation energy and charge levels of a defect in a 2D semiconductor or insulator", "host": "monolayer WSe₂ (2H) under 2% biaxial tension", "formula": "WSe2", "defect": "an adatom of Ti", "symbol": "Ti_ad", "series": ["Adatoms on monolayer WSe₂ under 2% biaxial tension, with what is put in changing", "Ti_ad in monolayer WSe₂, with the biaxial strain changing"], "method": "Plane-wave PAW DFT in our DFT code, on a free-standing monolayer that repeats only in its plane, with no symmetry and no vibrations. r²SCAN+rVV10 made 130 rough relaxations in a cell of 48 sites at one k-point, from different sites, remade bonds, random moves and net spins, and from the lowest neutral shapes among 120 relaxations in the learned potential PET-MAD and in another. r²SCAN+rVV10 relaxed the lowest few at each charge in the main cell of 108 sites at Γ, and HSE06, which has no dispersion here, relaxed the lowest few of those, and each charge's shape at the next. r²SCAN+rVV10 also tried HSE06's lowest. rev-vdW-DF2 relaxed only r²SCAN+rVV10's lowest, or failing that HSE06's. Each of these three functionals has its own lattice, which is strained and held. Forces were brought under 0.025 eV/Å. The charges from −2 to +2 were tried. The screened hybrid is a single point on HSE06's structure. It is r²SCAN with a share of exact exchange that follows the sheet's calculated screening, from 6% at short range to 100% at long range. Spin–orbit coupling is only in the values that name it, which are single points with any moment along the normal. Each listed charge's lowest state in the main cell was tested by our DFT code's search for lower electronic states. A charged cell is corrected to a lone defect by our own form of the dielectric-slab correction (after Komsa and others, Phys. Rev. X 4, 031044), with r²SCAN+rVV10's static polarisabilities and the far atoms' potentials.", "lab_check_and_known_error": "This kind missed its lab check for levels, sites and ionisation energies, and passed it for the type of doping. The levels were measured by tunnelling in Mo and W dichalcogenides on substrates, while these sheets are free, and are themselves uncertain by 0.1 to 0.35 eV. With spin–orbit shifts added, HSE06's one-electron levels missed 21 measured depths by 0.30 eV on average (14% of the gap, against a mark of 10%), mostly by being shallower, and ordered 87% of clearly different pairs rightly. Its charge transition levels missed 12 by 0.29 eV (15%), the screened hybrid's by 0.27 (14%), and both ordered only 55% rightly. HSE06 had the measured type of doping in 24 of 26 cases, and the site, shape or spin in 10 of 14, some of them measured on thicker crystals, and two hosts' ionisation energies missed by 3% on average. Before doubtful measurements were set aside those were 25 of 29, 10 of 15 and, for three hosts, 6%. No formation energy was checked against a measurement. In r²SCAN+rVV10, and mostly in Mo and W dichalcogenides, a cell about twice as large moved formation energies and levels by 0.02 eV on average (under 1% of the mean energy or gap), though a shallow carrier's can move by 0.2. In that functional VASP repeated 49 formation energies to 0.02 eV on average (0.7% of their mean size), and 99 levels to under 0.01 eV (0.3% of the gap). In 59 cases from across this kind, a search with three times the starts found an HSE06 state that was over 0.1 eV lower (4% of a typical gap) at 10 of 195 charges, by up to 0.85 eV, though at none in a Mo or W dichalcogenide.", "definitions": "A defect counts as named while its guests stay near their sites and no other atom leaves its own by most of a bond. Other defects of the same atoms, such as swaps, weren't searched in full. Charge transition levels are thermodynamic, between the lowest shapes and spins found at each charge, and include the weakly screened energy of charging a sheet in vacuum. Of the band gaps, only the screened hybrid's and G₀W₀'s have that energy too, so a level just beyond another method's edge (a negative depth) can be inside a free sheet's gap. The screened hybrid's depths can be a few tenths of an eV too large, as its gap is mostly wider than G₀W₀'s and lacks spin–orbit coupling. A substrate or a dielectric would narrow the gap, and make donors and acceptors shallower. A carrier spreads over the cell if its mean weight on the outer half of the atoms is over 60% of that on all. A charge that is only such a carrier isn't counted, and a method that doesn't hold a charge has no value for its levels. A defect that is positive at mid-gap acts as a donor, and one that is negative as an acceptor, while a neutral one may still be a deep trap. There two charges are given where a level lies within 0.1 eV, and a neutral defect's spread carrier counts as given up. The screening length is 2π times the in-plane polarisability. One-electron levels are Kohn–Sham eigenvalues above that method's valence band, aligned by the far atoms with no charge correction. They're among the ten bands on either side of the last filled one, less those that spread over the cell. Without spin or spin–orbit coupling each holds two electrons. HSE06's solid reservoirs have r²SCAN+rVV10's cells, which are scaled to its own minimum unless they hold layers, chains or molecules. In a limit that is rich in one of the host's elements, the monolayer sets the other's, and no further compound is considered. A method in which the monolayer is unstable against its elements has no such limits. Heights count from the bent sheet, and nearest atoms are in Å from the defect's middle, with z along the normal. Moments are Hirshfeld's. A small v is a vacancy.", "notes": ["In HSE06 and r²SCAN+rVV10 neutral Ti_ad is metastable, since the same atoms are lower as another defect, which is described at the end. No barrier between them was calculated, and no other neutral value is of that form.", "Ti_ad(0) has another spin within 0.05 eV in HSE06, so its spin is undecided.", "Ti_ad(-1) has opposed moments in HSE06, which favours them, so it may be a broken-symmetry stand-in for the true spin state. Its largest moment is 1.0 μB there, and 0.6 in r²SCAN+rVV10.", "In r²SCAN+rVV10 the level to the charge -2 lies well inside the conduction band, and isn't listed.", "In HSE06 the charge +2 is stable over less than 0.15 eV, which is within the method's error."], "host_values": {"lattice_constants_Å": {"HSE06": [3.353], "r²SCAN+rVV10": [3.365], "rev-vdW-DF2": [3.37]}, "bonds_in_HSE06_Å": {"W–Se": [2.54]}, "band_gap_eV": {"HSE06": 1.79, "screened hybrid": 2.29, "r²SCAN+rVV10": 1.46, "rev-vdW-DF2": 1.37, "r²SCAN+rVV10 with spin–orbit coupling": 1.17}, "valence_band_from_the_vacuum_eV": {"HSE06": -5.56, "screened hybrid": -5.84, "r²SCAN+rVV10": -5.44, "rev-vdW-DF2": -5.41, "r²SCAN+rVV10 with spin–orbit coupling": -5.17}, "static_screening_length_in_r²SCAN+rVV10_Å": 45.5, "formation_energy_eV_per_formula_unit": {"HSE06": -1.91, "r²SCAN+rVV10": -1.59, "rev-vdW-DF2": -1.45}}, "formation_energy_when_neutral_eV": {"caution": "Some of these results are doubtful; see the notes after them.", "from hcp Ti": {"HSE06": 2.99, "r²SCAN+rVV10": 3.23, "rev-vdW-DF2": 3.65}, "notes_on_the_results": {"caution": ["A carrier spreads over the cell, so this value depends on the cell's size. In r²SCAN+rVV10 it moves by +0.22 eV from Γ to the zone's boundary. At the charge 0 the same atoms were 0.8 eV lower as another defect, in HSE06, which isn't counted."]}}, "energy_released_as_the_free_neutral_atom_joins_the_sheet_eV": {"HSE06": 1.1, "r²SCAN+rVV10": 1.65, "rev-vdW-DF2": 1.76}, "charge_with_the_Fermi_level_at_mid_gap": {"HSE06": "+1", "screened hybrid": "+1", "r²SCAN+rVV10": "+1", "rev-vdW-DF2": "+1"}, "charges_stable_within_the_gap": {"HSE06": [2, 1, 0], "screened hybrid": [2, 1, 0]}, "charge_transition_levels": [{"transition": "(+2/+1)", "from_the_vacuum_eV": {"HSE06": -5.43, "screened hybrid": -5.56, "r²SCAN+rVV10": -5.59, "rev-vdW-DF2": -5.67, "r²SCAN+rVV10 with spin–orbit coupling": -5.58}, "above_the_valence_band_eV": {"HSE06": 0.13, "screened hybrid": 0.29, "r²SCAN+rVV10": -0.15, "rev-vdW-DF2": -0.26, "r²SCAN+rVV10 with spin–orbit coupling": -0.41}, "below_the_conduction_band_eV": {"HSE06": 1.66, "screened hybrid": 2.0, "r²SCAN+rVV10": 1.61, "rev-vdW-DF2": 1.63, "r²SCAN+rVV10 with spin–orbit coupling": 1.58}}, {"transition": "(+1/0)", "caution": "Some of these results are doubtful; see the notes after them.", "from_the_vacuum_eV": {"HSE06": -4.24, "screened hybrid": -4.27, "r²SCAN+rVV10": -4.38, "rev-vdW-DF2": -4.46, "r²SCAN+rVV10 with spin–orbit coupling": -4.39}, "above_the_valence_band_eV": {"HSE06": 1.32, "screened hybrid": 1.57, "r²SCAN+rVV10": 1.06, "rev-vdW-DF2": 0.95, "r²SCAN+rVV10 with spin–orbit coupling": 0.78}, "below_the_conduction_band_eV": {"HSE06": 0.48, "screened hybrid": 0.71, "r²SCAN+rVV10": 0.4, "rev-vdW-DF2": 0.42, "r²SCAN+rVV10 with spin–orbit coupling": 0.39}, "notes_on_the_results": {"caution": ["A carrier spreads over the cell, so this is a shallow, band-like level whose depth is mostly set by the cell's size, above all in the screened hybrid. In r²SCAN+rVV10 it moves by +0.21 eV from Γ to the zone's boundary. At the charge 0 the same atoms were 0.8 eV lower as another defect, in HSE06, which isn't counted."]}}, {"transition": "(0/-1)", "caution": "Some of these results are doubtful; see the notes after them.", "from_the_vacuum_eV": {"HSE06": -3.33, "screened hybrid": -3.47, "r²SCAN+rVV10": -3.63, "rev-vdW-DF2": -4.1, "r²SCAN+rVV10 with spin–orbit coupling": -3.65}, "above_the_valence_band_eV": {"HSE06": 2.24, "screened hybrid": 2.38, "r²SCAN+rVV10": 1.8, "rev-vdW-DF2": 1.3, "r²SCAN+rVV10 with spin–orbit coupling": 1.52}, "below_the_conduction_band_eV": {"HSE06": -0.44, "screened hybrid": -0.09, "r²SCAN+rVV10": -0.35, "rev-vdW-DF2": 0.07, "r²SCAN+rVV10 with spin–orbit coupling": -0.35}, "notes_on_the_results": {"caution": ["A carrier spreads over the cell at one of the two charges, so this value depends on the cell's size. In r²SCAN+rVV10 it moves by -0.15 eV from Γ to the zone's boundary. At the charge -1 the carrier is lower when spread over the cell in HSE06, where a higher state that holds it is counted. At the charge 0 the same atoms were 0.8 eV lower as another defect, in HSE06, which isn't counted. At the charge -1 the same atoms were 0.5 eV lower as another defect, in r²SCAN+rVV10's rough search, which isn't counted."]}}], "agreement_of_the_methods": "HSE06, r²SCAN+rVV10 and rev-vdW-DF2 agree on the sign of the formation energy from the elements, and span 0.66 eV, or 18% of the largest. HSE06, screened hybrid, r²SCAN+rVV10 and rev-vdW-DF2 agree on its charge at mid-gap. From the vacuum, the 4 functionals' (+2/+1) levels span 0.24 eV, or 13% of HSE06's gap. From the vacuum, the 4 functionals' (+1/0) levels span 0.22 eV, or 12% of HSE06's gap. From the vacuum, the 4 functionals' (0/-1) levels span 0.77 eV, or 43% of HSE06's gap.", "states": [{"charge": 2, "method": "HSE06", "net_spin_μB": 2, "structure": "One Ti lies 1.56 Å beyond the sheet's outer plane of atoms, in line with a site of W along the normal, with 3 Se at 2.55 Å and 1 W at 3.18 Å.", "largest_moments_μB": ["Ti 1.86"], "Bader_charges_e": ["Ti +1.35"], "one_electron_levels_in_the_gap_eV": {"HSE06": ["1.32: up, empty, 38% on Ti, 34% on W, 29% on Se", "1.53 (×2): up, empty, 52% on Ti, 26% on W, 23% on Se", "1.66: up, empty, 55% on W, 28% on Ti, 16% on Se", "1.58: down, empty, 70% on W, 21% on Se, 9% on Ti"], "r²SCAN+rVV10 with spin–orbit coupling": ["0.53: empty", "0.70: empty", "0.74: empty", "0.95: empty", "1.06: empty", "1.12: empty"]}, "charge_correction_eV": 3.31, "nearest_atoms": ["Ti 0.00 0.00 3.24", "Se 0.00 2.00 1.66", "Se 1.73 -1.00 1.66", "Se -1.74 -1.00 1.66", "W 0.00 0.00 0.06"]}, {"charge": 1, "method": "HSE06", "net_spin_μB": 3, "structure": "One Ti lies 1.65 Å beyond the sheet's outer plane of atoms, in line with a site of W along the normal, with 3 Se at 2.60 Å and 1 W at 3.22 Å.", "largest_moments_μB": ["Ti 2.38", "Se 0.09", "Se 0.09", "Se 0.09", "W 0.06", "W 0.06", "W 0.06"], "Bader_charges_e": ["Ti +1.04"], "one_electron_levels_in_the_gap_eV": {"HSE06": ["0.13 (×2): up, filled, 68% on Ti, 18% on W, 14% on Se", "0.92: up, filled, 56% on Ti, 23% on Se, 21% on W"], "r²SCAN+rVV10 with spin–orbit coupling": ["0.10 (×2): filled", "0.65: filled"]}, "charge_correction_eV": 0.91, "nearest_atoms": ["Ti 0.00 0.00 3.33", "Se -1.75 -1.01 1.68", "Se 0.00 2.02 1.68", "Se 1.75 -1.01 1.69", "W 0.00 0.00 0.10"]}, {"charge": 0, "method": "HSE06", "net_spin_μB": 2, "structure": "One Ti lies 1.61 Å beyond the sheet's outer plane of atoms, in line with a site of W along the normal, with 3 Se at 2.59 Å and 1 W at 3.20 Å.", "largest_moments_μB": ["Ti 2.44", "W -0.28", "W -0.09", "W -0.09", "W -0.09", "Se 0.08", "Se 0.08"], "Bader_charges_e": ["Ti +0.98"], "electrons_spread_over_the_cell": 1, "one_electron_levels_in_the_gap_eV": {"HSE06": ["0.45 (×2): up, filled, 76% on Ti, 13% on Se, 11% on W", "0.86: up, filled, 68% on Ti, 17% on Se, 15% on W"], "r²SCAN+rVV10 with spin–orbit coupling": ["0.16 (×2): filled", "0.68: filled"]}, "nearest_atoms": ["Ti 0.00 0.00 3.28", "Se 0.00 2.02 1.66", "Se 1.75 -1.01 1.66", "Se -1.75 -1.01 1.66", "W 0.00 0.00 0.08"], "next_states_found": [{"higher_by_eV": {"HSE06": 0.02}, "net_spin_μB": 4, "structure": "One Ti lies 1.67 Å beyond the sheet's outer plane of atoms, in line with a site of W along the normal, with 3 Se at 2.60 Å and 1 W at 3.29 Å."}, {"higher_by_eV": {"HSE06": 0.42}, "net_spin_μB": 2, "structure": "One Ti lies 0.95 Å beyond the sheet's outer plane of atoms, in a hollow, with 3 Se at 2.35 and 2.48 (×2) Å and 1 W at 2.68 Å. Of the host's atoms, these have drawn apart: Se–W from 2.54 to 3.57 Å."}]}, {"charge": -1, "method": "HSE06", "net_spin_μB": 1, "structure": "One Ti lies 0.69 Å beyond the sheet's outer plane of atoms, in line with a site of W along the normal, with 3 Se at 2.36 and 2.44 (×2) Å and 1 W at 2.57 Å. Of the host's atoms, these have drawn together: W–W from 3.35 to 2.90 Å (×2). Of the host's atoms, these have drawn apart: Se–W from 2.54 to 3.82 Å. The sheet bends by 0.2 Å across the cell.", "largest_moments_μB": ["Ti 0.99", "W -0.38", "W 0.11", "W 0.11", "W 0.10", "W 0.10", "W -0.05"], "Bader_charges_e": ["Ti +1.25"], "one_electron_levels_in_the_gap_eV": {"HSE06": ["0.07: up, filled, 65% on W, 29% on Se, 7% on Ti", "0.77: up, filled, 37% on Ti, 37% on W, 26% on Se", "0.82: up, filled, 61% on W, 30% on Se, 9% on Ti", "0.03: down, filled, 62% on W, 29% on Se, 9% on Ti", "0.16: down, filled, 66% on W, 31% on Se", "0.86: down, filled, 63% on W, 30% on Se, 6% on Ti"], "r²SCAN+rVV10 with spin–orbit coupling": ["0.47: filled", "0.52: filled", "0.76: filled", "1.15: empty"]}, "charge_correction_eV": 0.64, "nearest_atoms": ["Ti 0.00 0.00 2.47", "Se -2.02 -1.17 2.14", "Se 0.16 2.34 1.80", "Se 2.11 -1.03 1.80", "W 0.75 0.43 0.05", "Se -1.29 -0.74 -1.14", "Se -3.25 2.09 1.77", "Se 0.18 -3.86 1.77"], "next_states_found": [{"higher_by_eV": {"HSE06": 0.15}, "net_spin_μB": 3, "structure": "One Ti lies 0.99 Å beyond the sheet's outer plane of atoms, in line with a site of W along the normal, with 3 Se at 2.39 and 2.51 (×2) Å and 1 W at 2.71 Å. Of the host's atoms, these have drawn apart: Se–W from 2.54 to 3.62 Å."}]}], "lowest_neutral_shapes_of_the_search": [{"method": "r²SCAN+rVV10, roughly, in the small cell", "above_the_lowest_eV": 0.0, "net_spin_μB": 4, "structure": "One Ti lies 1.59 Å beyond the sheet's outer plane of atoms, in line with a site of W along the normal, with 3 Se at 2.53 and 2.57 (×2) Å and 1 W at 3.20 Å."}, {"method": "r²SCAN+rVV10, roughly, in the small cell", "above_the_lowest_eV": 0.31, "net_spin_μB": 2, "structure": "One Ti lies 0.90 Å beyond the sheet's outer plane of atoms, in a hollow, with 3 Se at 2.34 and 2.46 (×2) Å and 1 W at 2.65 Å. Of the host's atoms, these have drawn apart: Se–W from 2.54 to 3.58 Å."}, {"method": "r²SCAN+rVV10, roughly, in the small cell", "above_the_lowest_eV": 0.35, "net_spin_μB": 4, "structure": "One Ti lies 2.03 Å beyond the sheet's outer plane of atoms, in a hollow, with 3 Se at 2.68, 2.84 and 2.86 Å."}, {"method": "r²SCAN+rVV10, roughly, in the small cell", "above_the_lowest_eV": 0.43, "net_spin_μB": 0, "structure": "One Ti lies 0.52 Å beyond the sheet's outer plane of atoms, in line with a site of W along the normal, with 3 Se at 2.32 and 2.40 (×2) Å and 3 W at 2.50 and 3.83 (×2) Å. Of the host's atoms, these have drawn together: W–W from 3.37 to 2.87 Å and W–W from 3.37 to 2.88 Å. Of the host's atoms, these have drawn apart: Se–W from 2.54 to 3.90 Å."}], "the_same_neutral_atoms_as_another_defect": {"lower_by_eV": {"HSE06": 0.8, "r²SCAN+rVV10": 1.01}, "method": "HSE06", "net_spin_μB": 0, "structure": "One Se lies 1.41 Å outwards and 0.98 Å sideways from a site of Se, with 1 Ti at 2.26 Å and 1 W at 2.95 Å. From it, that site's other neighbours are 2 W at 4.10 Å. One Ti lies 0.27 Å outwards and 0.96 Å sideways from a site of Se, with 3 Se at 2.26 and 2.61 (×2) Å and 4 W at 2.62 (×2), 3.25 and 3.51 Å."}, "run_times": ["r²SCAN+rVV10 single point in our DFT code (48 atoms): 22 s on 4 vCPUs (AMD EPYC).", "r²SCAN+rVV10 rough relaxations of the search, up to eight in turn, in our DFT code, 22 runs (49 atoms): 160 to 7,289 s each on 4 vCPUs (AMD EPYC, AMD EPYC 9755, Intel Xeon).", "relaxations with a learned potential, and not DFT (49 atoms): 8 s on one shared H100.", "relaxations with the learned potential PET-MAD, and not DFT (49 atoms): 82 s on 16 vCPUs (Intel Xeon).", "r²SCAN+rVV10 single point in our DFT code, 6 runs (108 to 109 atoms): 34 to 363 s each on 16 vCPUs (AMD EPYC, AMD EPYC 9755).", "r²SCAN+rVV10 relaxation in our DFT code, 15 runs (109 atoms): 161 to 649 s each on 16 vCPUs (AMD EPYC 9755, Intel Xeon 6975P-C, Intel Xeon Platinum 8488C).", "HSE06 single point in our DFT code (108 atoms): 14 s on one H200.", "HSE06 relaxation in our DFT code, 10 runs (109 atoms): 20 to 55 s each on one H100.", "r²SCAN+rVV10 search for a lower electronic state in our DFT code, 5 runs (109 atoms): 550 to 768 s each on 16 vCPUs (AMD EPYC 9755, Intel Xeon 6975P-C).", "HSE06 search for a lower electronic state in our DFT code, 5 runs (109 atoms): 46 to 70 s each on one H100.", "screened hybrid single point in our DFT code (108 atoms): 32 s on one H200.", "screened hybrid single point with a search for a lower electronic state in our DFT code, 4 runs (109 atoms): 99 to 151 s each on one H100.", "rev-vdW-DF2 single point in our DFT code (108 atoms): 33 s on 16 vCPUs (AMD EPYC).", "rev-vdW-DF2 relaxation with a search for a lower electronic state in our DFT code, 4 runs (109 atoms): 315 to 517 s each on 16 vCPUs (AMD EPYC 9755, Intel Xeon 6975P-C).", "r²SCAN+rVV10 spin–orbit single point in our DFT code (108 atoms): 16 s on one H200.", "r²SCAN+rVV10 spin–orbit single point with a search for a lower electronic state in our DFT code, 4 runs (109 atoms): 37 to 130 s each on one H100."]}